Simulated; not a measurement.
{"formula": "Lu2O3", "space_group": "Ia-3", "property": "barrier to an ion's migration", "of": {"ion": "Lu", "charge": 3, "mechanism": "vacancy", "path": "the easiest"}, "method": {"name": "HSE06 in a supercell, on paths from nudged elastic bands in the learned potential PET-MAD", "program": "The DFT code, with UPET 0.3.1 and ASE 3.30 for the paths", "known_error": "In our tests on 21 barriers of charged defects in insulators, nearly all of them vacancies, HSE06 missed the measured one by 0.16 eV on average and was too low in 17, where r²SCAN missed by 0.13 eV; none of those had a charge of over 2, for which supercells err more."}, "notes": ["The barrier is the least energy, above the lowest form of one isolated vacancy, at which the hops that were found join into an endless path. The energy to make the vacancy, its binding to other defects, and zero-point motion are left out.", "The potential's own values and the size corrections come from structures that the learned potential PET-MAD relaxed and DFT didn't. The potential was trained on r²SCAN, and has no notion of charge.", "Each energy has its own size correction, for the strain between the defect and its periodic copies, which the potential finds in a cell of 320 atoms. By a sum over point charges, the charge's interaction with its copies makes the barrier too high by about 1.4 eV divided by the static permittivity, which wasn't calculated.", "HSE06 samples the supercell's whole zone with one special k-point.", "An element's sites are numbered in the order in which the structure lists them.", "The search follows a limited number of forms and hops, and can miss a lower path.", "Fixed settings of the search for hops, unless a run says otherwise: BFGS relaxes the defect's forms to 0.015 eV/Å or for 150 steps, whichever comes first. A band starts with 5 to 9 images between its ends, and has springs of 1 eV/Å² and the improved tangent. FIRE moves it to 0.3 eV/Å or for 25 steps, and then, with its top image climbing and looser limits for the others, to 0.04 eV/Å or for 80 steps. A band that passes a resting place is split there. A top image that hasn't settled is then moved on its own, by BFGS. A hop is given up if its ends relax to other places, if over 0.12 eV/Å is left on its top image, or if an atom jumps over 2.2 Å between images. In a larger cell BFGS relaxes each form and saddle to 0.01 eV/Å or for 110 steps, with a saddle kept from moving along its band. Any band still running 120 minutes into the search is stopped, and so is any relaxation at 180 minutes.", "Fixed settings of DFT's correction of a hop: it takes up to 10 quasi-Newton steps, which start from the potential's force constants and move no atom over 0.2 Å. They end once the next is predicted to change the energy by under 0.02 eV, or 0.06 after the last that is allowed, and that change is added. A saddle whose first forces reach 0.15 eV/Å (rms) is also tested by a step off it, if any step is left. HSE06 takes its own such steps after the semilocal functional's, from that one's geometry and force constants wherever it has settled the cell.", "The remaining notes are on the crystal's structure and ground state.", "The gap in r²SCAN is typically 20 to 30% too narrow, by our tests."], "caution": "The crystal's structure or ground state is in some doubt; see the notes after the results.", "structure": {"cell": {"a": 10.359}, "sites": [["Lu", "8a", 0, 0, 0], ["Lu", "24d", 0.2831, 0, 0.25], ["O", "48e", 0.0975, 0.1417, 0.6299]], "relaxed_in": "r²SCAN", "starting_structure": "a calculated one from the Materials Project"}, "values": {"barrier_eV": 2.5, "path_crosses_the_crystal": "in all three directions", "hops_calculated_in_DFT": [{"between": "Lu1 and Lu2", "length_Å": 3.91, "saddle_above_the_lowest_form_eV": 2.5}, {"between": "Lu2 and Lu2", "length_Å": 3.93, "saddle_above_the_lowest_form_eV": 2.72}], "neighbours_of_the_moving_ion": {"at_the_limiting_saddle": "3 O at 1.97 to 2.14 Å", "nearest_other_atom_there": "O at 2.77 Å", "nearest_O_there_had_they_not_moved": "1.72 to 2.16 Å", "nearest_O_when_it_is_on_its_lattice_site": "6 at 2.19 to 2.29 Å"}, "size_correction_in_the_barrier_eV": -0.07, "by_the_learned_potential_alone": {"barrier_eV": 2.29, "energies_along_the_limiting_hop_without_size_correction_eV": [0.0, 1.11, 2.35, 2.1, 1.87, 2.02, 2.22, 0.98, 0.26], "limiting_hop_bows_by_Å": 0.8}}, "ground_state": {"method": "r²SCAN", "program": "dft", "energy_above_hull_meV_per_atom": 0, "magnetic_order": "none"}, "notes_on_the_results": {"notes": ["The supercell has 80 atoms and repeats every 10.4 Å, with the crystal's lattice held. The vacancy is made by removing Lu³⁺, against a uniform background charge, so no polaron goes with it. A real vacancy may take a lower charge than that. The lattice is r²SCAN's, and HSE06's own could give another barrier. The potential has no notion of charge, so its own energies may be those of another charge.", "As the potential relaxes it, without DFT, the vacancy is lowest at Lu1. It is 0.30 eV higher at Lu2.", "In the potential, and before any correction for the cell's size, the limiting hop has a resting place on the way, 0.48 eV below the saddle.", "For comparison, r²SCAN by the DFT code puts the limiting saddle 2.46 eV above the same form of the vacancy, with the same correction for the cell's size, where HSE06 has 2.50.", "On the vacancy and the saddle as r²SCAN had relaxed them, HSE06 found forces of 0.03 and 0.04 eV/Å (rms), so small that the gain from relaxing was only estimated.", "In the supercell the potential has 2.35 eV for the saddle that limits its own easiest path, and on the same structures, with no atom moved, a second potential, PET-OMat, has 2.43 eV.", "The remaining notes are on the crystal's structure and ground state.", "Learned potentials relaxed some other structures of this formula and put them higher, and DFT didn't calculate them, so one may still be lower."]}, "run_times": {"this_property": ["HSE06 single point, 4 runs: from 25 s (40 atoms, 2×2×2 k-mesh) to 1.7 min (79 atoms, 1 k-point, charged cell) on 16 vCPUs (AMD EPYC), summing to 4.9 min.", "r²SCAN single point, 7 runs: from 14 s (40 atoms, 2×2×2 k-mesh) to 28 s (79 atoms, 1 k-point, charged cell) on 4 vCPUs (AMD EPYC), summing to 2.8 min.", "The learned potential PET-MAD, relaxations and nudged elastic bands for a vacancy's hops (79 atoms, at least 4 paths, minima and saddles relaxed again with 319 atoms): 3.9 min on 16 vCPUs (Intel Xeon).", "The learned potential PET-MAD, finite-difference Hessian to precondition DFT's steps, 3 runs (79 atoms): 50 to 55 s each on 4 vCPUs, summing to 2.6 min.", "Together these used 2.7 vCPU-hours."]}}